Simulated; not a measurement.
{"material": "amorphous SiO₂/largely crystalline HfO₂ with an oxide layer of 75% Ti and 25% Tb", "family": "dipole layers between amorphous silica and largely crystalline hafnia", "design": {"dopant": "Tb", "codopant": "Ti", "share": 75}, "added_cations_1e14_per_cm2": {"Tb": 1.81, "Ti": 5.44}, "method": "Learned potentials made this structure. NEP89 quenched the two films, and PET-MAD relaxed them, and then, with every mass set to 25 u, melted the middle of the stack at 5000 K, held it at 3200 K for 4.5 ps, cooled it to 1400 K in 9 ps and then to 100 K, and relaxed it. r²SCAN in our DFT code at 500 eV (PAW, Γ point, dipole correction) then relaxed it for up to 12 steps, towards 0.12 eV/Å. Atoms tagged 0 stayed where the potentials put them, and those tagged 2 moved as one body. The undoped stacks' and crystalline oxides' values were calculated beforehand in our DFT code, with the same PAW files. A threshold shift is the vacuum step of a blank, which is the same stack with a layer of HfO₂, less this stack's. The learned potential is poor for open 4f shells, so it melted Y in place of Tb, and only the DFT relaxation tells the two apart. There Tb is trivalent, with its 4f electrons held in the core, so their levels are left out of the gap.", "check_against_measurements": "This method missed its check: for six elements, differences between mean shifts were 0.32 V off, where 0.25 was allowed and predicting no change gives 0.44. That supports a large change's direction, and not its size. The other quantities are unchecked. No measured shift was compared for Tb. Measured with Ti alone, in other stacks: about +0.25 V for 1 nm of its oxide (Maeng et al., Applied Physics Letters 96, 082905, 2010).", "limits": "There is no silicon channel, gate metal or fixed charge, and the layer was put at the interface by hand. The potentials have no explicit long-range electrostatics. PET-MAD's energies favour large dipoles more than r²SCAN's do, so it probably exaggerates differences between layers. The slab's free faces can set its gap. The melt's height is fixed by an assumed volume for each oxide, which the added thickness mostly repeats.", "note": "This is one small glass. Its step scatters from glass to glass by 0.6 to 1.2 V, depending on the layer, so only the mean of many is a prediction. A state's shares are as our DFT code divides it among the atoms, and another division would give other shares.", "caution": "Some of these results are doubtful; see the notes after them.", "zero_of_the_shifts": "The blank only adds HfO₂ to HfO₂, which should shift nothing, yet its vacuum step lies 0.26 ± 0.05 V from that of the stack with no layer, for an unknown cause. So the zero of these shifts is unsure by about that much, and those from the blank were mostly more negative than the measured ones. This layer's mean shift is negative from the blank and positive from the stack with no layer, so the calculation doesn't show which way it moves a threshold.", "threshold_shift_of_all_cells_V": {"mean": -0.127, "standard_error": 0.06, "cells": 128, "mean_from_the_stack_with_no_layer": 0.138}, "r2SCAN": {"vacuum_step_hafnia_less_silica_eV": -0.734, "slab_gap_eV": 3.454, "highest_filled_state_shares": {"Si": 0.0, "O": 0.95, "Hf": 0.05, "Ti": 0.0, "Tb": 0.0}, "lowest_empty_state_shares": {"Si": 0.01, "O": 0.22, "Hf": 0.02, "Ti": 0.75, "Tb": 0.01}, "threshold_shift_V": -0.514, "largest_force_left_eV_per_angstrom": 0.343, "dopants": {"Tb": {"effective_coordination_number": 4.73, "oxygen_bond_angstrom": 2.258, "share_of_its_oxygens_on_Si": 0.2, "share_of_its_oxygens_on_Hf": 0.6}, "Ti": {"effective_coordination_number": 3.95, "oxygen_bond_angstrom": 1.84, "share_of_its_oxygens_on_Si": 0.41, "share_of_its_oxygens_on_Hf": 0.36}}, "Si_O_Si_bridges": 43, "oxygens_on_one_Si": 10, "O_O_bonds": 0}, "structure_from_the_learned_potentials": {"cell_angstrom": [10.5, 10.5, 29.0], "elements": "Si O O O O O O Si O Si O O Si O Si Si O O O O O O O Si O Si Si Si O Si O O Si O Si O O O Si Si O O O O O O Si Si O O O O O O Si Si O O O O O Si Si O O O O Si O Si O Si Hf O O Hf O O Hf Hf Hf O O Hf O O Hf O O O O O O Hf Hf O O Hf O O O O O O O O Hf O O Hf O O Hf Hf O O Hf O O O O O O Hf O Hf O O O Hf O O O Hf Hf Hf Hf O O O O O Hf Hf Ti O Tb O O Ti O Ti O O Ti O Ti O Tb O O O O O O Ti O", "tags": "11101010101011101001100101010110001111101001011000011100110100110100000121111222111222112121221211121112111222122122121122212111121221212121222211111111111111111111111", "positions_angstrom": [[7.072, 3.802, 11.877], [2.976, 8.473, 11.63], [8.208, 4.288, 12.916], [4.388, 4.452, 6.139], [9.803, 2.06, 17.831], [7.135, 4.186, 6.072], [9.195, 1.442, 10.764], [8.097, 5.47, 6.448], [3.373, 2.61, 12.743], [2.338, 1.19, 5.884], [6.583, 1.187, 9.853], [5.652, 2.505, 7.517], [5.363, 7.398, 9.686], [6.75, 6.579, 9.989], [9.66, 4.849, 12.473], [0.326, 8.301, 8.509], [0.079, 8.436, 12.332], [5.387, 7.601, 8.117], [7.51, 8.94, 7.05], [7.49, 10.102, 11.769], [10.337, 5.316, 13.844], [2.685, 3.723, 7.852], [7.8, 0.941, 7.641], [0.119, 2.282, 10.785], [9.202, 10.196, 5.495], [7.634, 1.079, 11.098], [0.176, 9.542, 5.826], [3.336, 5.977, 15.235], [9.549, 5.746, 5.747], [2.919, 1.739, 11.456], [9.388, 6.137, 11.509], [5.148, 8.707, 5.855], [6.307, 1.23, 8.288], [0.181, 9.492, 7.44], [2.526, 7.546, 10.356], [6.706, 7.525, 12.574], [9.832, 8.113, 9.773], [3.894, 6.724, 9.989], [7.294, 5.239, 9.197], [5.132, 10.328, 6.111], [6.992, 2.2, 12.087], [1.743, 5.409, 5.911], [5.978, 4.854, 8.353], [1.304, 1.455, 11.572], [0.517, 6.892, 7.718], [3.232, 2.226, 9.902], [4.273, 9.416, 11.638], [0.481, 6.482, 6.144], [0.49, 7.967, 5.359], [2.345, 2.781, 5.426], [3.814, 0.568, 5.566], [5.303, 8.817, 10.514], [1.853, 8.486, 9.197], [10.398, 3.666, 11.625], [2.765, 4.144, 6.281], [6.256, 7.944, 6.786], [7.573, 4.119, 10.34], [5.15, 9.454, 13.05], [8.501, 5.274, 8.023], [3.815, 0.406, 11.444], [6.557, 0.323, 5.449], [7.849, 10.387, 6.379], [6.802, 9.118, 12.867], [1.308, 6.616, 10.855], [1.267, 0.123, 5.254], [0.752, 2.522, 9.304], [5.297, 0.058, 7.737], [2.272, 2.344, 8.597], [1.971, 1.234, 7.467], [5.749, 4.013, 6.963], [7.004, 6.656, 6.168], [10.368, 7.366, 11.157], [9.966, 2.241, 23.311], [4.448, 2.258, 18.129], [7.13, 4.023, 20.025], [0.575, 5.823, 19.494], [4.406, 9.48, 17.691], [3.568, 3.99, 23.737], [2.126, 7.489, 22.216], [4.717, 5.738, 23.304], [3.259, 3.926, 18.577], [7.096, 0.482, 20.114], [9.696, 9.237, 18.021], [9.964, 5.74, 23.319], [5.966, 5.739, 21.719], [6.008, 0.488, 23.685], [0.503, 2.275, 19.565], [7.279, 5.693, 17.932], [8.816, 7.492, 23.746], [9.629, 4.121, 16.162], [8.82, 0.497, 23.745], [8.481, 0.39, 16.331], [8.817, 3.989, 23.741], [4.715, 9.236, 23.309], [8.43, 0.438, 18.42], [0.716, 9.234, 21.734], [4.021, 1.135, 15.314], [3.212, 0.572, 18.453], [10.284, 10.36, 14.583], [0.759, 3.992, 23.684], [7.124, 7.394, 20.024], [1.644, 2.526, 15.046], [4.029, 4.459, 15.486], [3.244, 9.237, 21.922], [9.876, 7.464, 19.856], [3.812, 7.186, 16.255], [3.134, 7.627, 18.211], [8.495, 2.242, 21.922], [0.76, 0.49, 23.684], [7.381, 7.491, 22.212], [9.887, 4.097, 19.397], [3.568, 7.488, 23.736], [9.967, 9.24, 23.321], [5.907, 5.646, 19.622], [8.494, 9.243, 21.935], [3.24, 5.739, 21.92], [8.489, 3.854, 17.88], [0.723, 2.24, 21.728], [1.834, 3.977, 20.086], [4.638, 7.468, 19.489], [0.714, 5.743, 21.732], [3.247, 2.238, 21.927], [6.009, 3.995, 23.684], [5.841, 2.248, 19.651], [3.569, 0.487, 23.74], [5.75, 9.241, 19.598], [1.957, 2.272, 18.128], [4.573, 3.978, 20.071], [1.899, 7.55, 20.004], [7.382, 0.492, 22.217], [7.336, 2.195, 18.289], [8.493, 5.742, 21.931], [6.008, 7.485, 23.68], [8.467, 7.553, 18.305], [7.379, 3.992, 22.212], [0.516, 9.238, 19.598], [4.715, 2.239, 23.316], [9.888, 0.521, 19.864], [5.969, 2.245, 21.734], [5.747, 4.63, 12.273], [0.758, 7.491, 23.694], [5.969, 9.235, 21.727], [2.13, 3.988, 22.211], [2.131, 0.488, 22.213], [3.32, 2.632, 14.632], [10.042, 6.223, 17.616], [4.33, 9.482, 15.338], [10.313, 7.792, 15.13], [4.796, 5.202, 17.918], [10.462, 5.833, 15.632], [2.221, 5.742, 18.226], [5.988, 5.056, 16.432], [7.164, 9.273, 18.26], [3.911, 6.454, 13.769], [0.746, 8.938, 14.01], [8.074, 7.83, 16.343], [8.772, 9.246, 15.551], [6.932, 3.675, 16.32], [10.162, 1.914, 15.673], [2.439, 9.159, 14.506], [7.388, 9.425, 14.314], [6.352, 6.022, 14.897], [1.954, 9.315, 18.103], [1.9, 0.52, 20.052], [1.752, 5.781, 15.501], [5.682, 6.158, 13.285], [4.596, 0.435, 19.881]]}, "structure_after_r2SCAN": {"cell_angstrom": [10.5, 10.5, 29.0], "elements": "Si O O O O O O Si O Si O O Si O Si Si O O O O O O O Si O Si Si Si O Si O O Si O Si O O O Si Si O O O O O O Si Si O O O O O O Si Si O O O O O Si Si O O O O Si O Si O Si Hf O O Hf O O Hf Hf Hf O O Hf O O Hf O O O O O O Hf Hf O O Hf O O O O O O O O Hf O O Hf O O Hf Hf O O Hf O O O O O O Hf O Hf O O O Hf O O O Hf Hf Hf Hf O O O O O Hf Hf Ti O Tb O O Ti O Ti O O Ti O Ti O Tb O O O O O O Ti O", "tags": "11101010101011101001100101010110001111101001011000011100110100110100000121111222111222112121221211121112111222122122121122212111121221212121222211111111111111111111111", "positions_angstrom": [[7.143, 3.716, 11.831], [3.002, 8.35, 11.626], [8.254, 4.271, 12.865], [4.388, 4.452, 6.139], [10.231, 2.154, 17.524], [7.135, 4.186, 6.072], [9.256, 1.408, 10.715], [8.097, 5.47, 6.448], [3.523, 2.364, 12.828], [2.338, 1.19, 5.884], [6.6, 1.204, 9.851], [5.652, 2.505, 7.517], [5.348, 7.332, 9.667], [6.729, 6.513, 9.992], [9.678, 4.882, 12.382], [0.326, 8.301, 8.509], [0.072, 8.452, 12.14], [5.387, 7.601, 8.117], [7.51, 8.94, 7.05], [7.57, 10.041, 11.659], [10.374, 5.482, 13.672], [2.685, 3.723, 7.852], [7.8, 0.941, 7.641], [0.154, 2.276, 10.768], [9.202, 10.196, 5.495], [7.702, 1.034, 11.046], [0.176, 9.542, 5.826], [3.44, 5.901, 15.104], [9.549, 5.746, 5.747], [2.959, 1.681, 11.459], [9.33, 6.104, 11.359], [5.148, 8.707, 5.855], [6.307, 1.23, 8.288], [0.181, 9.492, 7.44], [2.515, 7.474, 10.329], [6.712, 7.516, 12.413], [9.767, 8.089, 9.692], [3.876, 6.651, 9.938], [7.308, 5.198, 9.197], [5.132, 10.328, 6.111], [7.121, 2.12, 12.108], [1.743, 5.409, 5.911], [5.978, 4.854, 8.353], [1.335, 1.472, 11.583], [0.517, 6.892, 7.718], [3.228, 2.251, 9.92], [4.263, 9.348, 11.584], [0.481, 6.482, 6.144], [0.49, 7.967, 5.359], [2.345, 2.781, 5.426], [3.814, 0.568, 5.566], [5.282, 8.761, 10.46], [1.842, 8.475, 9.215], [10.423, 3.658, 11.598], [2.765, 4.144, 6.281], [6.256, 7.944, 6.786], [7.622, 4.036, 10.288], [5.222, 9.485, 12.939], [8.501, 5.274, 8.023], [3.739, 0.293, 11.291], [6.557, 0.323, 5.449], [7.849, 10.387, 6.379], [6.862, 9.083, 12.759], [1.268, 6.55, 10.768], [1.267, 0.123, 5.254], [0.759, 2.518, 9.284], [5.297, 0.058, 7.737], [2.272, 2.344, 8.597], [1.971, 1.234, 7.467], [5.749, 4.013, 6.963], [7.004, 6.656, 6.168], [10.332, 7.324, 11.044], [10.501, 2.339, 23.012], [4.965, 2.41, 17.807], [7.67, 4.127, 19.712], [1.089, 5.907, 19.24], [4.914, 9.426, 17.444], [4.103, 4.088, 23.438], [2.661, 7.586, 21.916], [5.252, 5.836, 23.004], [3.754, 4.05, 18.193], [7.6, 0.545, 19.837], [10.188, 9.336, 17.764], [10.499, 5.838, 23.02], [6.501, 5.837, 21.419], [6.543, 0.586, 23.386], [1.056, 2.35, 19.247], [7.806, 5.809, 17.744], [9.352, 7.589, 23.447], [9.842, 4.304, 15.98], [9.355, 0.595, 23.446], [8.773, 0.408, 16.107], [9.352, 4.087, 23.442], [5.25, 9.334, 23.01], [8.919, 0.507, 18.193], [1.251, 9.332, 21.435], [3.937, 1.049, 15.724], [3.728, 0.708, 17.962], [10.299, 10.507, 14.163], [1.294, 4.09, 23.384], [7.658, 7.487, 19.765], [1.679, 2.482, 14.867], [3.936, 4.348, 15.497], [3.779, 9.335, 21.622], [10.418, 7.579, 19.618], [3.97, 7.235, 15.946], [3.645, 7.697, 17.997], [9.03, 2.339, 21.622], [1.295, 0.588, 23.385], [7.916, 7.588, 21.913], [10.419, 4.169, 19.163], [4.103, 7.586, 23.437], [10.502, 9.338, 23.022], [6.382, 5.78, 19.369], [9.03, 9.34, 21.635], [3.775, 5.837, 21.621], [8.915, 3.907, 17.806], [1.258, 2.337, 21.429], [2.385, 4.059, 19.776], [5.156, 7.548, 19.304], [1.249, 5.841, 21.433], [3.782, 2.335, 21.628], [6.544, 4.093, 23.385], [6.284, 2.336, 19.358], [4.104, 0.584, 23.441], [6.23, 9.344, 19.305], [2.455, 2.419, 17.784], [5.101, 4.114, 19.706], [2.433, 7.66, 19.72], [7.917, 0.589, 21.918], [7.791, 2.238, 18.037], [9.028, 5.84, 21.632], [6.543, 7.583, 23.381], [8.993, 7.669, 18.115], [7.914, 4.09, 21.913], [1.068, 9.366, 19.29], [5.25, 2.336, 23.017], [10.414, 0.625, 19.587], [6.504, 2.343, 21.434], [5.779, 4.49, 12.161], [1.293, 7.589, 23.394], [6.504, 9.332, 21.428], [2.665, 4.086, 21.912], [2.666, 0.585, 21.914], [3.363, 2.527, 14.718], [10.51, 6.324, 17.427], [4.408, 9.428, 15.156], [10.626, 8.035, 14.897], [5.26, 5.474, 17.607], [10.582, 6.015, 15.482], [2.682, 5.84, 17.946], [6.61, 5.316, 16.306], [7.663, 9.331, 17.981], [3.985, 6.248, 13.587], [0.882, 9.143, 13.677], [8.557, 7.722, 16.09], [9.015, 9.275, 15.288], [7.274, 3.78, 16.166], [10.093, 2.074, 15.304], [2.587, 9.439, 14.112], [7.466, 9.355, 14.211], [6.5, 6.059, 14.633], [2.458, 9.377, 17.751], [2.435, 0.633, 19.672], [1.842, 5.869, 15.286], [5.732, 6.089, 13.067], [5.107, 0.55, 19.461]]}, "notes_on_the_results": {"known_limit": "Where our DFT code holds a lanthanide's 4f shell in the core, it uses pslibrary's PAW files with an added f projector. That projector was set by agreement with VASP, so a repeat in VASP isn't wholly independent. "}, "run_times": ["melt and quench of 2 cells with the learned potential PET-MAD, 64 runs (167 atoms): 2,082 to 5,155 s each on 4 vCPUs (AMD EPYC, Intel Xeon).", "r²SCAN relaxation in our DFT code, 128 runs (167 atoms): 120 to 1,335 s each on 16 vCPUs (AMD EPYC, Intel Xeon).", "HSE06 single point in our DFT code, 4 runs (167 atoms): 457 to 1,070 s each on 16 vCPUs (AMD EPYC, Intel Xeon)."]}